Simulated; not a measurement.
{"formula": "BaZn2Sb2", "space_group": "Pnma", "property": "band gap", "method": {"name": "HSE06, without phonons or spin–orbit coupling, but for the values that name the coupling", "program": "dft"}, "notes": ["The change that spin–orbit coupling makes to the gap is from HSE06 made self-consistent with it.", "In our tests on 16 gaps under 4 eV, HSE06 with the coupling was 0.2 eV narrower than measured on average, and it can be 1 eV narrower in an ionic crystal."], "caution": "Some of these results are doubtful; see the notes after them.", "values": {"band_gap_eV": 0.22, "gap_type": "direct", "valence_top_at": "Γ", "conduction_bottom_at": "Γ", "least_direct_gap_eV": 0.22, "band_gap_with_spin_orbit_eV": 0.0}, "structure": {"cell": {"a": 10.523, "b": 4.495, "c": 11.578}, "sites": [["Ba", "4c", 0.2452, 0.25, 0.1775], ["Zn", "4c", 0.0516, 0.25, 0.8801], ["Zn", "4c", 0.0975, 0.25, 0.4513], ["Sb", "4c", 0.3501, 0.25, 0.4628], ["Sb", "4c", 0.476, 0.25, 0.8385]], "relaxed_in": "r²SCAN+rVV10", "starting_structure": "a calculated one from the Materials Project"}, "ground_state": {"method": "r²SCAN+rVV10", "program": "dft", "energy_above_hull_meV_per_atom": 0, "band_gap_eV": 0.06, "band_gap_with_spin_orbit_eV": 0.0, "magnetic_order": "none"}, "notes_on_the_results": {"notes": ["With the coupling, any gap is under 0.05 eV.", "The remaining notes are on the crystal's structure and ground state.", "Learned potentials relaxed some other structures of this formula and put them higher, and DFT didn't calculate them, so one may still be lower."], "on_the_method": {"known_error": "In our tests on 27 semiconductors to which it gave under 1 eV, HSE06 missed the measured gap by 0.2 eV on average."}}, "run_times": {"this_property": ["HSE06 single point with band energies, 6 runs (20 atoms): from 29 s (20 k-points, bands at 2 k-points) to 61 s (32 k-points, bands at 4 k-points) on 32 vCPUs (AMD EPYC), summing to 4.8 min.", "HSE06 single point with band energies, 3 runs (20 atoms, 8 k-points): from 36 s (bands at 2 k-points) to 47 s (bands at 4 k-points) on 16 vCPUs (AMD EPYC), summing to 2.1 min.", "HSE06+SOC single point with band energies (20 atoms, 20 k-points, bands at 2 k-points): 4.8 h on 8 vCPUs (AMD EPYC).", "Together these used 41 vCPU-hours."]}}